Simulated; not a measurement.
{"formula": "BaCuScS3", "space_group": "Cmcm", "property": "Bader charges", "method": {"name": "r²SCAN, with Bader's analysis of the density", "program": "our DFT code", "known_error": "In our tests on over 100 crystals, our DFT code's and VASP's mean charges of an element differed by 0.01 e in the median, and by about 0.3 e at most, in perchlorates, where our DFT code's match a calculation with all the electrons."}, "notes": ["A Bader charge is not an oxidation state: in a salt it's usually smaller, and in an alloy it also counts how the atoms share the space.", "Our own script averages the atoms' charges, and gives any maximum of the density on a bond between two like atoms of a non-metal or metalloid to those atoms.", "The remaining notes are on the crystal's structure and ground state.", "r²SCAN puts Cu's and Ag's filled d levels too high, so such a compound's gap is typically 0.6 to 1.1 eV too narrow, and can close."], "structure": {"cell": {"a": 3.894, "b": 13.446, "c": 9.805}, "sites": [["Ba", "4c", 0, 0.256, 0.25], ["Cu", "4c", 0, 0.5328, 0.25], ["Sc", "4a", 0, 0, 0], ["S", "4c", 0, 0.9375, 0.25], ["S", "8f", 0, 0.3732, 0.5545]], "relaxed_in": "r²SCAN", "starting_structure": "a calculated one from the Open Quantum Materials Database"}, "values": {"mean_charges_e": {"Ba": 1.48, "Cu": 0.44, "Sc": 1.86, "S": -1.26}, "mean_basin_volumes_Å3": {"Ba": 25.2, "Cu": 12.6, "Sc": 10.2, "S": 26.8}}, "ground_state": {"method": "r²SCAN", "program": "our DFT code", "energy_above_hull_meV_per_atom": 0, "magnetic_order": "none"}, "notes_on_the_results": {"notes": ["The remaining notes are on the crystal's structure and ground state.", "The crystal's relaxation began in space group Pnma with 24 atoms in the primitive cell, and ended within 0.03 Å of the higher symmetry of space group Cmcm."]}, "run_times": {"this_property": ["Our DFT code, r²SCAN single point with Bader charges (12 atoms, 160 k-points): 25 s on 4 vCPUs (AMD EPYC)."]}}